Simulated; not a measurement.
{"formula": "Sr2CuSi3", "space_group": "Fmmm", "property": "electric field gradients and quadrupole couplings", "method": {"name": "r²SCAN", "program": "dft", "known_error": "In our tests on 74 crystals, 83 quadrupole couplings of various elements lay typically 10% from the measured ones, and within 25% four times in five, though small ones can be far off."}, "notes": ["The gradients are for atoms at rest. Vzz is the tensor's principal value of largest size. A coupling is the size of eQVzz/h, for the isotope's tabulated quadrupole moment Q (Stone, IAEA, INDC(NDS)-0833, 2021). A site's number counts its element's sites in the structure's order."], "caution": "Some of these results are doubtful; see the notes after them.", "values": {"sites": {"Sr1": {"Vzz_1e21_V_per_m2": -1.54, "asymmetry": 0.11, "isotope": "87Sr", "quadrupole_coupling_size_MHz": 11.4, "highest_NQR_line_MHz": 1.89}, "Sr2": {"Vzz_1e21_V_per_m2": -1.19, "asymmetry": 0.62, "isotope": "87Sr", "quadrupole_coupling_size_MHz": 8.81, "highest_NQR_line_MHz": 1.42}, "Cu": {"Vzz_1e21_V_per_m2": 6.16, "asymmetry": 0.02, "Vzz_axis": "along b", "isotope": "63Cu", "quadrupole_coupling_size_MHz": 32.8, "highest_NQR_line_MHz": 16.4}, "Si1": {"Vzz_1e21_V_per_m2": 2.03, "asymmetry": 0.4}, "Si2": {"Vzz_1e21_V_per_m2": -1.8, "asymmetry": 0.94}}}, "structure": {"cell": {"a": 8.196, "b": 9.328, "c": 14.19}, "sites": [["Sr", "8f", 0.25, 0.25, 0.25], ["Sr", "8h", 0, 0.2454, 0], ["Cu", "8i", 0, 0, 0.3335], ["Si", "8i", 0, 0, 0.1678], ["Si", "16n", 0.2467, 0, 0.4162]], "relaxed_in": "r²SCAN", "starting_structure": "a calculated one from the Open Quantum Materials Database"}, "ground_state": {"method": "r²SCAN", "program": "dft", "energy_above_hull_meV_per_atom": 0, "magnetic_order": "none"}, "notes_on_the_results": {"notes": ["By Löwdin's projections, Cu's d orbitals hold 9.72 electrons, and dxy + dx²−y² − (dxz + dyz)/2 − dz² is −0.05, with z along the axis of Vzz. These counts move charge from anions to cations, so they compare only between sites with like neighbours, and to about 0.03 electron. A positive imbalance makes Vzz more positive, but uneven p orbitals, which aren't counted, often outweigh it.", "At Sr1, Sr2, Si1 and Si2, a coarser mesh of k-points may change the gradient by up to a quarter, or by 0.04 × 10²¹ V/m² where it is small.", "Where the asymmetry is near 1, Vzz's sign and axis say little."]}, "run_times": {"this_property": ["r²SCAN single point with electric field gradients, 2 runs (12 atoms): 9 s (360 k-points) and 12 s (720 k-points) on 16 vCPUs (AMD EPYC).", "r²SCAN single point (12 atoms, 360 k-points): 10 s on 16 vCPUs (AMD EPYC).", "Together these used 8.3 vCPU-minutes."]}}